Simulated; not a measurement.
{"formula": "Rh3Pd2Pt4", "space_group": "C2/m", "property": "relaxed structure and formation energy", "method": {"name": "r²SCAN", "program": "dft", "known_error": "On alloys and other crystals with few anions or none in our tests, it missed measured formation enthalpies by 0.05 eV per atom and volumes by 1.5% on average. Its competing phases and elements may have used any of our builds. Put on one zero, their energies agreed within 0.13 meV per atom in nine of ten, but about one magnetic run in fifty ended in another state."}, "notes": ["A learned potential took the relaxation's first steps, and DFT finished it. No distortion of lower symmetry was looked for, except any that an order of spins or orbitals brings, so the crystal may be unstable against one.", "The values with spin–orbit coupling rest on a further run, with no atom moved and the spins started along c. All the others leave it out.", "The hull is built from a list of measured and predicted phases of these elements, in the same method. Most of those were relaxed by a learned potential and then loosely by DFT, which in a few left the potential's cell as it was.", "In our tests the cohesive energies of 22 transition metals missed by 0.4 eV per atom on average, and a compound carries its elements' errors in proportion.", "The states at the Fermi level are averaged over about 0.1 eV.", "A label such as Rh1 counts that element's sites, in the structure's order.", "The formation energy is relative to fcc Rh, fcc Pd (ferromagnetic in r²SCAN, unlike the real metal; the moments lower that metal by about 10 meV per Pd atom) and fcc Pt.", "Our list of phases has no other structure of this formula, so none was compared.", "The magnetic orders were compared without spin–orbit coupling, which is strong on Rh, and can change which is lowest.", "r²SCAN can give a metal moments that are too large, or that the real one lacks, and can choose the wrong order."], "values": {"formation_energy_eV_per_atom": -0.001, "energy_above_hull_meV_per_atom": 31, "cohesive_energy_eV_per_atom": 5.25, "band_gap_eV": 0.0, "states_at_fermi_level_per_eV_per_atom": 1.15, "unenhanced_sommerfeld_coefficient_mJ_per_K2_per_mol_of_atoms": 2.7, "density_g_per_cm3": 16.23, "volume_Å3_per_atom": 14.8, "magnetic_order": "ferromagnetic", "kind_of_order_is_decided_in_this_method": true, "net_moment_μB_per_formula_unit": 5.51, "formation_energy_with_spin_orbit_eV_per_atom": -0.006, "band_gap_with_spin_orbit_eV": 0.0, "states_at_fermi_level_with_spin_orbit_per_eV_per_atom": 1.15, "dimensions_of_bonding": 3, "is_polar": false, "nearest_neighbours_Å": {"Pt–Pt": 2.72, "Rh–Rh": 2.72, "Pd–Pt": 2.73, "Rh–Pd": 2.74}, "neighbours": {"Rh1": "4 Pd at 2.74 Å, 2 Rh at 2.75 Å and 6 Pt at 2.76 Å [cuboctahedron]", "Rh2": "2 Rh at 2.72 and 2.75 Å, 7 Pt at 2.73 to 2.77 Å and 3 Pd (2 at 2.77 and 1 at 2.79 Å) [cuboctahedron]", "Pd": "5 Pt (1 at 2.73, 3 at 2.75 and 1 at 2.76 Å), 5 Rh (2 at 2.74, 2 at 2.77 and 1 at 2.79 Å) and 2 Pd at 2.79 Å [cuboctahedron]", "Pt1": "3 Pd (2 at 2.75 and 1 at 2.76 Å), 5 Pt (2 at 2.76, 1 at 2.77 and 2 at 2.78 Å) and 4 Rh (3 at 2.76 and 1 at 2.77 Å) [cuboctahedron]", "Pt2": "4 Pt (1 at 2.72, 1 at 2.77 and 2 at 2.78 Å), 6 Rh (2 at 2.73, 2 at 2.75 and 2 at 2.76 Å) and 2 Pd at 2.73 and 2.75 Å [cuboctahedron]"}, "lowest_mixture_of_other_formulas": [{"formula": "PdPt", "space_group": "R-3m", "share_of_atoms": 0.444, "formation_energy_eV_per_atom": -0.04, "structure_is_from": "the Materials Project"}, {"formula": "RhPt", "space_group": "I4_1/amd", "share_of_atoms": 0.333, "formation_energy_eV_per_atom": -0.029, "structure_is_from": "Alexandria"}, {"formula": "Rh3Pt", "space_group": "I4/mmm", "share_of_atoms": 0.222, "formation_energy_eV_per_atom": -0.023, "structure_is_from": "the Materials Project"}], "energy_above_that_mixture_meV_per_atom": 31}, "structure": {"cell": {"a": 11.71, "b": 3.896, "c": 6.153, "beta": 108.4}, "sites": [["Rh", "2a", 0, 0, 0], ["Rh", "4i", 0.1095, 0, 0.6651], ["Pd", "4i", 0.3349, 0, 0.9988], ["Pt", "4i", 0.2231, 0, 0.3328], ["Pt", "4i", 0.4466, 0, 0.6664]], "relaxed_in": "r²SCAN", "before_relaxation": {"source": "a calculated one from the Alexandria database", "space_group": "C2/m", "cell": {"a": 11.784, "b": 3.913, "c": 6.208, "beta": 108.47}, "sites": [["Rh", "2a", 0, 0, 0], ["Rh", "4i", 0.1083, 0, 0.6644], ["Pd", "4i", 0.3334, 0, 0.9999], ["Pt", "4i", 0.2217, 0, 0.3325], ["Pt", "4i", 0.4456, 0, 0.6674]]}}, "run_times": {"relaxation_and_ground_state": ["The learned potential PET-MAD, first guess at the structure, which DFT may not use (9 atoms): 11 s on 4 vCPUs (AMD EPYC).", "r²SCAN single point, 22 runs (9 atoms): from 19 s (72 k-points, spin-polarised) to 80 s (225 k-points, spin-polarised, light settings) on 4 vCPUs (Intel Xeon), summing to 15 min.", "r²SCAN single point, 28 runs (spin-polarised): from 9 s (18 atoms, 120 k-points, light settings) to 47 s (18 atoms, 360 k-points) on 16 vCPUs, summing to 7.3 min.", "r²SCAN relaxation, 3 runs (spin-polarised): from 14 s (9 atoms, 288 k-points, 4 steps) to 28 s (18 atoms, 150 k-points, 5 steps) on 16 vCPUs (AMD EPYC), summing to 67 s.", "r²SCAN single point with band energies (9 atoms, 720 k-points, bands at 465 k-points, spin-polarised): 26 s on 16 vCPUs (AMD EPYC).", "r²SCAN single point with density of states (9 atoms, 196 k-points, 1,568-point k-mesh for the density of states, spin-polarised): 17 s on 16 vCPUs (AMD EPYC).", "r²SCAN+SOC single point with density of states (9 atoms, 196 k-points, 1,568-point k-mesh for the density of states): 2.8 min on 16 vCPUs (Intel Xeon).", "Together these used 4.2 vCPU-hours."]}}